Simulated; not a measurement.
{"property": "binding energies and charge levels of a defect pair", "host": "bixbyite In₂O₃", "formula": "In2O3", "space_group": "Ia-3", "defect": "Zr on a site of In next to an interstitial F", "symbol": "Zr_In–F_i", "method": "The defects' values and the gaps are calculated by DFT, and not measured. The main ones are the hybrid HSE06's, with PBE0's and r²SCAN's beside them where those were obtained. The program is the DFT code, a plane-wave PAW code, at 420 eV, with one mean-value k-point in each supercell. In every functional the cell is held at r²SCAN's lattice, and the host's sites and the distances between them are r²SCAN's. At each charge r²SCAN relaxed many starts in the small cell (sites, bonds made or broken, spins and random moves), and the best of those in the main cell. HSE06 then relaxed the best few at the charges that might be stable, with further starts where a carrier might settle on one atom. PBE0, whose gap is wider, relaxed HSE06's lowest states again. Charged cells have Kumagai and Oba's correction (Phys. Rev. B 89, 195205), by our own code, with the static permittivity. Band edges are the perfect crystal's in the same functional, a hybrid's from a coarse mesh plus r²SCAN's change to a fine one, and they aren't shifted to the measured gap. As a check of the size, r²SCAN's lowest structures were relaxed again in the large cell. There is no spin–orbit coupling, dispersion term or vibrational energy. Each run's spin is collinear and fixed. Open shells with no net spin were tried only on dangling bonds in a covalent crystal, or where some moments had turned over by themselves. Holes on separate anions were mostly tried only with parallel spins, so their net spin is undecided.", "known_error": "Against 60 measured levels of pairs, most of them in Si and none a deep one in an oxide, this method's HSE06 missed by 0.09 eV on average and by at most 0.42, so close levels or spins may be in the wrong order, and 14 of the 60 came out metastable or at or beyond a band's edge. Against 18 measured binding energies HSE06 missed by 0.21 eV on average and by at most 0.74, nearly always binding too strongly. Other functionals' values weren't checked against measurements. Levels in wide-gap oxides and nitrides are probably less sure, since they move with the share of exact exchange. The large cell moved about 95% of r²SCAN's levels and bindings by 0.09 eV or less, though it tends to move a layered host's further. Searching 61 defects again, with three times the random moves, found a lower state in HSE06 for 5 of them, by 0.2 to 0.5 eV, and at 7 of 183 stable charges.", "definitions": "The two parts are nearest neighbours of their kinds of site, and an interstitial lies beside its partner or on an atom beside it. A binding energy is the separate parts' energy less the pair's, so it's positive where they attract. At a fixed charge the parts share it in the cheapest way that their counted states allow, which may leave a hole (h⁺) or an electron (e⁻) to the crystal. At a given Fermi level each has its own stable charge, and electrons come and go at that level. A neutral defect is the lowest of its neutral state and its charged ones with their carriers given to the crystal, at the band's edge or self-trapped. Each charge has the lowest sites, shape and spin that were found for it, so a level may join states on unlike sites. Levels are thermodynamic. Stable charges, structures and unlabelled values are HSE06's. A level at or just beyond an edge is of a localised state, and may lie inside the real gap, above all where HSE06's is too narrow. Another functional's values are for the same charges, from its own valence band, and may lie outside its own gap. They're left out where no such state was obtained in it, or its lowest isn't counted. A state isn't counted if a carrier has over 30% of its weight spread on the far half of the atoms, so shallow, hydrogen-like levels are missing, and such a donor or acceptor shows as charged across the gap. Nor is one in which the host breaks down at an extreme charge, by joining its anions with more holes than the parts bring or by further atoms leaving their sites, though most that have a milder charge's shape do count, as do most pairs with v_O at +2. Such states weren't searched in full. A state's energy is its cell's less the perfect cell's, with its electrons exchanged at the valence band's top and no reservoir for its atoms. Its nearest atoms are in Å from its middle. An atom's moment is the spin in its share of the cell, which can be a neighbour's dangling bond's. A small v is a vacancy.", "notes_with_values_in_HSE06_unless_they_name_another_method": ["Some of these results are doubtful; see the notes after them."], "band_gap_eV": {"HSE06": 2.6, "PBE0": 3.3, "r2SCAN": 1.66}, "binding_energies": {"at_fixed_charge": [{"reaction": "Zr_In(+1) + F_i(0) → Zr_In–F_i(+1)", "binding_eV": {"HSE06": 0.48, "PBE0": 0.48, "r2SCAN": 0.49, "r2SCAN_in_the_large_cell": 0.5}}, {"reaction": "Zr_In(+1) + F_i(-1) → Zr_In–F_i(0)", "binding_eV": {"HSE06": 0.78, "PBE0": 0.78, "r2SCAN": 0.76, "r2SCAN_in_the_large_cell": 0.76}}], "by_fermi_level_in_HSE06": [{"fermi_level": "the host's own trapped hole's", "reaction": "Zr_In(+1) + F_i(+1) + e⁻ → Zr_In–F_i(+1)", "doubt": "Undecided, since in HSE06 it would move by +1.1 eV with the rearranged states that aren't counted.", "binding_eV": {"HSE06": 0.35}}, {"fermi_level": "mid-gap", "reaction": "Zr_In(+1) + F_i(-1) → Zr_In–F_i(0)", "binding_eV": {"HSE06": 0.78}}, {"fermi_level": "the conduction band's bottom", "reaction": "Zr_In(+1) + F_i(-1) → Zr_In–F_i(0)", "binding_eV": {"HSE06": 0.78}}], "between_neutral_defects_in_HSE06": {"binding_eV": {"HSE06": 2.39}, "with_their_carriers_in_the_crystal": ["Zr_In(+1)"]}}, "stable_charges_in_HSE06": [1, 0], "charge_transition_levels": [{"transition": "(+1/0)", "above_valence_band_eV": {"HSE06": 0.69, "PBE0": 1.08, "r2SCAN": 0.02, "r2SCAN_in_the_large_cell": 0.04}, "below_conduction_band_in_HSE06_eV": 1.91}], "parts_alone": {"Zr_In": {"stable_charges_in_HSE06": [1], "charge_transition_levels": []}, "F_i": {"stable_charges_in_HSE06": [1, 0, -1], "charge_transition_levels": [{"transition": "(+1/0)", "above_valence_band_eV": {"HSE06": 0.24, "PBE0": 0.61}, "below_conduction_band_in_HSE06_eV": 2.36}, {"transition": "(0/-1)", "above_valence_band_eV": {"HSE06": 0.99, "PBE0": 1.37, "r2SCAN": 0.29, "r2SCAN_in_the_large_cell": 0.3}, "below_conduction_band_in_HSE06_eV": 1.61}]}}, "states": [{"method": "HSE06", "charge": 1, "stable_for_fermi_levels_eV": [0.0, 0.69], "net_spin_μB": 1, "structure": "One F lies between the sites, with 1 Zr at 2.09 Å, 2 In at 2.17 to 2.68 Å and 6 O at 2.24 to 2.80 Å. One Zr lies on a 6-fold site of In, with 6 O at 2.08 to 2.19 Å and 1 F at 2.09 Å. Those two atoms are 2.09 Å apart. Of the host's other atoms, these have drawn apart: In–O from 2.21 to 3.23 Å. Its largest moments, in μB, are 0.83 on O.", "energy_eV": {"HSE06": 601.838}, "of_which_Kumagai_Oba_correction_eV": 0.21, "nearest_atoms": ["F -0.79 -0.11 0.67", "Zr 0.79 0.11 -0.67", "O 1.74 -0.86 0.90", "O 2.19 -0.98 -1.81", "O 0.45 1.75 0.67", "O -0.50 -1.40 -1.46", "O 2.09 1.70 -1.36", "In -1.93 0.45 2.43", "O -0.63 1.36 -1.77", "O -3.04 -1.02 1.40", "In -2.10 -2.28 -0.21", "O -2.84 1.77 0.93", "O -0.68 -1.00 3.33"], "next_state_found": {"method": "HSE06", "higher_by_eV": {"HSE06": 0.21}, "net_spin_μB": 1, "structure": "One F lies between the sites, with 2 In at 2.21 to 2.22 Å, 1 Zr at 2.30 Å and 5 O at 2.37 to 2.78 Å. One Zr lies on a 6-fold site of In, with 6 O at 2.06 to 2.22 Å and 1 F at 2.30 Å. Those two atoms are 2.30 Å apart. Of the host's other atoms, these have drawn apart: In–O from 2.21 to 3.03 Å. Its largest moments, in μB, are 0.88 on O."}}, {"method": "HSE06", "charge": 0, "stable_for_fermi_levels_eV": [0.69, 2.6], "net_spin_μB": 0, "structure": "One F lies between the sites, with 1 Zr at 2.12 Å, 3 In at 2.21 to 2.75 Å and 6 O at 2.37 to 2.70 Å. One Zr lies on a 6-fold site of In, with 6 O at 2.06 to 2.21 Å and 1 F at 2.12 Å. Those two atoms are 2.12 Å apart.", "energy_eV": {"HSE06": 602.532}, "of_which_Kumagai_Oba_correction_eV": 0, "nearest_atoms": ["F -0.75 -0.40 0.64", "Zr 0.75 0.40 -0.64", "O 0.15 1.83 0.72", "O 1.83 -0.62 0.85", "O -0.46 -1.15 -1.59", "O -0.59 1.59 -1.88", "O 2.21 -0.72 -1.85", "In -1.76 0.74 2.24", "O 2.12 1.95 -1.41", "In -2.04 -2.03 -0.28", "O -3.04 -0.73 1.36", "O -0.62 -0.75 3.26", "O -0.52 -3.08 0.78", "In 0.79 -2.06 2.20"], "next_state_found": {"method": "HSE06", "higher_by_eV": {"HSE06": 0.23}, "net_spin_μB": 0, "structure": "One Zr lies on a 6-fold site of In, with 1 F at 2.11 Å and 6 O at 2.16 to 2.17 Å. One F lies between the sites, with 1 Zr at 2.11 Å, 3 In at 2.34 Å and 6 O at 2.42 to 2.49 Å. Those two atoms are 2.11 Å apart."}}], "search": {"charges_tried": [-2, -1, 0, 1, 2], "r2SCAN_relaxations_in_the_small_cell": 294, "r2SCAN_relaxations_in_the_main_cell": 18, "HSE06_relaxations": 16}, "host_crystal": {"lattice": "relaxed in r²SCAN", "primitive_cell_Å": ["5.0785 5.0785 5.0785", "5.0785 -5.0785 -5.0785", "-5.0785 5.0785 -5.0785"], "atoms_Å": ["In 0.0000 0.0000 0.0000", "In 0.0000 5.0785 0.0000", "In 0.0000 0.0000 -5.0785", "In 5.0785 0.0000 0.0000", "In -2.1945 5.0785 -2.5393", "In 7.2731 0.0000 -2.5393", "In 2.1945 0.0000 -2.5393", "In 2.8840 5.0785 -2.5393", "In 2.5393 2.8840 0.0000", "In 2.5393 2.1945 -5.0785", "In 7.6178 2.1945 0.0000", "In -2.5393 2.8840 -5.0785", "In 0.0000 2.5393 -7.2731", "In 5.0785 2.5393 2.1945", "In 5.0785 2.5393 -2.8840", "In 0.0000 2.5393 -2.1945", "O 0.9685 1.4232 -3.7361", "O 4.1100 3.6553 -1.3424", "O -0.9685 3.6553 -3.7361", "O 6.0471 1.4232 -1.3424", "O 0.9685 8.7339 -1.3424", "O 4.1100 -3.6553 -3.7361", "O -0.9685 6.5017 -1.3424", "O 6.0471 -1.4232 -3.7361", "O 1.3424 6.0471 -3.6553", "O 3.7361 -0.9685 -1.4232", "O 1.3424 4.1100 -1.4232", "O 3.7361 0.9685 -3.6553", "O 3.7361 6.0471 3.6553", "O 1.3424 -0.9685 -8.7339", "O 3.7361 4.1100 1.4232", "O 1.3424 0.9685 -6.5017", "O 1.4232 6.4210 0.9685", "O 3.6553 -1.3424 -6.0471", "O 3.6553 6.4210 -0.9685", "O 1.4232 -1.3424 -4.1100", "O 3.6553 3.7361 -4.1100", "O 1.4232 1.3424 -0.9685", "O 1.4232 3.7361 -6.0471", "O 3.6553 1.3424 0.9685"], "static_permittivity_in_r2SCAN_xx_yy_zz": [10.5, 10.5, 10.5], "supercells": {"small": {"atoms": 80, "nearest_image_Å": 10.2}, "main": {"atoms": 160, "nearest_image_Å": 14.4, "matrix": [[-1, 1, 0], [-1, -1, -2], [-1, -2, -1]], "k_point": [-0.02, 0.52, -0.25]}, "large": {"atoms": 320, "nearest_image_Å": 17.6}}}, "notes_on_the_results": {"notes_with_values_in_HSE06_unless_they_name_another_method": ["Zr_In–F_i(+2) has a state in which atoms of the host have joined or left their sites to take the further holes, which isn't counted. It would lie under the less positive charges for a Fermi level below 0.96 eV.", "F_i(+1) is metastable: in r²SCAN the same atoms are 1.06 eV lower as another defect, which isn't counted and wasn't itself searched. There: One O lies between the sites, with 1 O at 1.49 Å and 2 In at 2.11 to 2.16 Å. One F lies on a 4-fold site of O, with 4 In at 2.28 to 2.37 Å and 6 O at 2.54 to 2.93 Å. Those two atoms are 2.54 Å apart. Of the host's other atoms, these have drawn apart: O–In from 2.21 to 2.96 Å.", "In r²SCAN, at some Fermi levels, the atoms of F_i are lower as another defect of charge +1, which isn't counted. There: One O lies between the sites, with 1 O at 1.49 Å and 2 In at 2.11 to 2.16 Å. One F lies on a 4-fold site of O, with 4 In at 2.28 to 2.37 Å and 6 O at 2.54 to 2.93 Å. Those two atoms are 2.54 Å apart. Of the host's other atoms, these have drawn apart: O–In from 2.21 to 2.96 Å.", "In HSE06 the host traps a hole by itself, 0.11 eV from the band's edge, so a further one that a defect holds no more than 0.05 eV deeper isn't counted."]}, "run_times": ["search of many r²SCAN relaxations, four at a time, in the small cell, 9 runs (80 to 81 atoms): 534 to 3,127 s each on 16 vCPUs (AMD EPYC, Intel Xeon).", "r²SCAN relaxation, in the main cell, 19 runs: 64 to 424 s each on 8 vCPUs (AMD EPYC, Intel Xeon).", "HSE06 band edges, in the primitive cell (40 atoms): 15 s on 32 vCPUs (AMD EPYC).", "r²SCAN band edges, in the primitive cell, 2 runs (40 atoms): 7 to 12 s each on 32 vCPUs (AMD EPYC).", "HSE06 relaxation, in the main cell, 17 runs: 6 to 35 s each on one H100.", "r²SCAN relaxation, in the large cell: 54 s on 32 vCPUs (AMD EPYC).", "r²SCAN relaxation, in the large cell, 2 runs: 6 to 12 s each on one H100.", "PBE0 relaxation, in the main cell, 4 runs: 7 to 15 s each on one H100.", "PBE0 band edges, in the primitive cell (40 atoms): 12 s on 32 vCPUs (AMD EPYC)."]}